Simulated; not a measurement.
{"formula": "La3PtN", "space_group": "Pnma", "property": "optical response and colour of a metal", "method": {"name": "r²SCAN", "program": "dft", "known_error": "In our tests on 21 metals, its reflectance near 633 nm missed the measured one by 4 percentage points in the median, but by 19 to 28 in copper, TiN and AuAl₂, and in an earlier test by 38 in VN."}, "notes": ["The spectrum is that of independent particles, without local fields or spin–orbit coupling. The free electrons' damping isn't calculated, but taken as 0.1 eV. The transitions between bands are smeared by 0.1 eV, and their lifetimes, which would smooth peaks and dips, are left out.", "A reflectance is a flat surface's at normal incidence, and the colour is that of its mirror reflection in daylight. They and ε are means over polarisations. The film is free-standing and has that mean ε, and the sunlight is AM1.5G. The sphere is far smaller than the wavelength, and a value for a range is a mean over photon energy. The dip is the lowest clear local minimum from 390 to 750 nm, and its place is only rough.", "r²SCAN misplaces the f levels of La, so the transitions from or to them are unreliable.", "The lowest plasmon is taken as the first energy at which ε₁ rises through zero with an ε₂ under 2, or under 5 if that zero is sharp. The strongest peak of energy loss can lie far higher. Over 8 eV ε₁ often grazes zero, so the plasmon can be many eV wide, and another zero could have counted. Its energy hasn't been tested against measurement."], "values": {"unscreened_plasma_energy_of_free_electrons_eV": 2.33, "least_unscreened_plasma_energy_over_polarisations_eV": 2.05, "polarisation_of_plasmon_and_onset": "along b", "lowest_plasmon_eV": 11.66, "interband_onset_eV": null, "reflectance_percent": {"450 nm": 27, "550 nm": 45, "633 nm": 51, "650 nm": 52}, "permittivity_at_633_nm": {"ε1": -3.0, "ε2": 12}, "dip_in_reflectance": {"wavelength_nm": 430, "reflectance_percent": 25}, "interband_ε2": {"0.5 eV": 54, "0.75 eV": 34, "1 eV": 30, "1.25 eV": 24, "1.5 eV": 16, "2 eV": 11, "3 eV": 5.8, "5 eV": 8.8}, "plasmonic_quality_−ε1/ε2_at_633_nm": 0.25, "colour_CIELAB": {"L*": 73, "a*": -2, "b*": 20, "C*": 20}, "sunlight_absorbed_by_an_opaque_piece_percent": 48, "daylight_through_a_10_nm_film_percent": 43, "width_of_hyperbolic_range_eV": 0.0, "absorption_of_a_small_sphere_in_water_um2_per_um3": {"400 to 700 nm": 24, "700 to 1350 nm": 7.6}, "mean_interband_ε2_from_800_to_2500_nm": 30}, "structure": {"cell": {"a": 7.208, "b": 9.974, "c": 6.887}, "sites": [["La", "4c", 0.0371, 0.25, 0.0991], ["La", "8d", 0.1929, 0.0521, 0.6931], ["Pt", "4c", 0.4272, 0.25, 0.9686], ["N", "4a", 0, 0, 0]], "relaxed_in": "r²SCAN", "starting_structure": "a guess, made by putting other elements into another crystal's structure, and relaxing or resizing it with learned potentials"}, "ground_state": {"method": "r²SCAN", "program": "dft", "energy_above_hull_meV_per_atom": 0, "magnetic_order": "none"}, "notes_on_the_results": {"notes": ["The free electrons' plasma energy is 2.33 eV (2.3 along a, 2.6 along b and 2.1 along c). The plasmon is given for light polarised along b, where the crystal conducts best. That polarisation's ε₁ first rises through zero at 2.15 eV, but with an ε₂ of 8.3 that is too damped to count as a plasmon. The lowest zero that is sharp, or has little loss, is the plasmon at 11.66 eV.", "Up to 8 eV, the mean ε₂ of the transitions between bands has a local peak of 9.9 at 4.2 eV. For light polarised along b, the ε₂ of the transitions between bands is already over 1 at 0.3 eV, the lowest energy that is looked at, so no onset is given. A clear window, in which it stays under 1 just above the plasmon, is looked for only where the plasmon lies under 5 eV.", "At 633 nm, by axis, ε is −5.9 + 14i along a, −2.2 + 9.4i along b and −1.0 + 13i along c. Depending on the polarisation, it reflects 58% along a, 47% along b and 48% along c, a contrast of 11 points.", "Between 0.5 and 5 eV, a small sphere of it in water absorbs with its most prominent peak at 2.56 eV, where its cross-section for each volume is 34 μm² per μm³ and ε is −1.0 + 6.2i for the polarisation that absorbs most. By 5 eV that cross-section has risen further, to 53. The sphere's plasmon needs ε₁ near −3.5 and a small ε₂.", "From 2.15 eV to 2.34 eV, ε₁ is negative for one polarisation and positive for another, and that is the widest of several such stretches. But to count as hyperbolic it has to be larger in size than ε₂ in both, and no such range is 0.05 eV wide. Within that stretch it comes nearest at 2.24 eV, where ε is −4.3 + 8.8i along a, 0.36 + 8.7i along b and −0.49 + 10i along c."]}, "run_times": {"this_property": ["r²SCAN single point with independent-particle optics (20 atoms, 144 k-points, 72-point k-mesh for the optics, 417 bands, k·p interpolation between the k-points): 90 s on 16 vCPUs (AMD EPYC)."]}}